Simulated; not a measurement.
{"formula": "Nb2O5", "space_group": "C2", "property": "phonon spectrum", "method": {"name": "harmonic phonons by finite displacements in r²SCAN", "program": "Our DFT code for the forces and phonopy 4.13 for the interpolation, with our own scripts for the force constants and sums", "known_error": "In our tests of r²SCAN, 11 of 136 crystals with a measured structure had an imaginary mode, and in 7 crystals whose lowest mode was at 20i to 73i cm⁻¹, VASP's lay within 9 cm⁻¹ of it."}, "notes": ["The force constants are from frozen waves at 12 distinct wavevectors, on a superlattice that is at least 11 Å across.", "The LO–TO splitting is from Born charges and ε∞ found by perturbation theory in our DFT code with r²SCAN.", "The optical frequencies at Γ are without the shift of the longitudinal modes.", "The zone's boundary is listed only where a wave doubles the cell.", "The dispersion's lines are in the reciprocal axes of the conventional cell, and run from Γ up to the wave that doubles the primitive cell. A point with * is interpolated, which is least sure for the lowest branches, and can make a real mode imaginary. At ζ = 0 the longitudinal modes have their shift for that direction. A mode with * that lies below the lowest calculated one may be the interpolation's own error.", "A negative frequency is an imaginary one.", "Wavevectors q are in the reciprocal axes of the conventional cell.", "The remaining notes are on the crystal's structure and ground state.", "The gap in r²SCAN is typically 20 to 30% too narrow, by our tests."], "caution": "Some of these results are doubtful; see the notes after them.", "values": {"has_imaginary_modes": true, "most_imaginary_frequency_cm-1": -149, "most_imaginary_at": "q = (1, 0, 0)", "highest_frequency_cm-1": 834, "optical_frequencies_at_gamma_cm-1": [-17, 156, 199, 262, 272, 336, 348, 407, 409, 456, 479, 520, 523, 568, 671, 696, 742, 759], "highest_longitudinal_frequency_at_gamma_cm-1": 833, "frequencies_at_zone_boundary_cm-1": {"q = (1, 0, 0)": [-149, -73, 104, 157, 168, 204, 268, 272, 289, 346, 390, 394, 472, 487, 523, 580, 618, 664, 719, 750, 796], "q = (1, 0, 1/2)": [-113, -111, 110, 147, 157, 203, 239, 276, 323, 348, 385, 424, 447, 504, 517, 543, 591, 665, 686, 750, 820], "q = (1/2, 1/2, 0)": [-94, 74, 102, 150, 166, 202, 243, 279, 310, 350, 395, 415, 460, 497, 520, 598, 621, 625, 720, 741, 808], "q = (0, 0, 1/2)": [24, 84, 98, 101, 202, 219, 244, 283, 313, 341, 413, 446, 447, 499, 505, 570, 657, 693, 710, 750, 834], "q = (1/2, 1/2, 1/2)": [53, 92, 144, 145, 170, 188, 251, 273, 320, 341, 374, 379, 462, 479, 554, 578, 607, 669, 718, 745, 802]}, "dispersion_cm-1": {"(ζ, 0, 0)": {"ζ = 0": [0, 0, 0, 63, 156, 233, 272, 277, 337, 348, 407, 456, 476, 520, 523, 558, 640, 671, 696, 742, 780], "ζ = 1/4*": [-80, 40, 70, 110, 141, 216, 246, 299, 312, 356, 413, 441, 479, 506, 534, 570, 624, 653, 709, 738, 793], "ζ = 1/2*": [-152, 65, 98, 120, 159, 193, 245, 279, 323, 351, 402, 422, 468, 495, 545, 574, 624, 642, 718, 733, 806], "ζ = 7/12*": [-157, 13, 104, 137, 149, 199, 245, 276, 321, 348, 397, 422, 460, 500, 543, 564, 633, 639, 722, 732, 807], "ζ = 3/4*": [-149, -82, 109, 145, 172, 187, 248, 275, 312, 348, 387, 421, 458, 502, 527, 559, 632, 651, 723, 740, 804], "ζ = 1": [-149, -73, 104, 157, 168, 204, 268, 272, 289, 346, 390, 394, 472, 487, 523, 580, 618, 664, 719, 750, 796]}, "(0, ζ, 0)": {"ζ = 0": [-17, 0, 0, 0, 156, 199, 262, 272, 336, 352, 409, 437, 479, 489, 522, 568, 579, 671, 736, 759, 802], "ζ = 1/4*": [-83, 53, 93, 93, 170, 191, 243, 283, 332, 353, 403, 429, 474, 482, 535, 567, 578, 665, 734, 762, 801], "ζ = 1/2*": [-120, 84, 121, 161, 185, 202, 206, 302, 302, 358, 401, 409, 463, 487, 534, 564, 591, 660, 728, 762, 799], "ζ = 3/4*": [-156, 63, 142, 161, 175, 194, 246, 266, 304, 356, 390, 402, 468, 486, 525, 571, 610, 662, 722, 756, 797], "ζ = 5/6*": [-157, 37, 128, 155, 171, 199, 258, 265, 299, 351, 389, 399, 470, 486, 523, 575, 614, 663, 720, 753, 797], "ζ = 1": [-149, -73, 104, 157, 168, 204, 268, 272, 289, 346, 390, 394, 472, 487, 523, 580, 618, 664, 719, 750, 796]}, "(0, 0, ζ)": {"ζ = 0": [0, 0, 0, 79, 156, 199, 272, 279, 345, 348, 407, 456, 468, 520, 523, 537, 661, 696, 705, 742, 833], "ζ = 1/8*": [15, 29, 70, 82, 148, 203, 255, 290, 343, 347, 407, 454, 465, 515, 521, 544, 660, 696, 706, 743, 833], "ζ = 1/4*": [23, 55, 82, 128, 145, 211, 234, 299, 334, 343, 409, 450, 458, 507, 515, 556, 659, 695, 708, 746, 833], "ζ = 3/8*": [25, 75, 90, 113, 194, 218, 223, 300, 317, 341, 412, 447, 451, 501, 508, 566, 657, 693, 710, 749, 834], "ζ = 1/2": [24, 84, 98, 101, 202, 219, 244, 283, 313, 341, 413, 446, 447, 499, 505, 570, 657, 693, 710, 750, 834]}}, "density_of_states": {"bin_width_cm-1": 50, "percent_of_modes": [1, 4, 7, 8, 6, 6, 6, 7, 6, 8, 5, 5, 5, 5, 8, 2, 4], "percent_imaginary": 4.8}, "mean_frequency_cm-1": null, "zero_point_energy_meV_per_atom": null, "vibrational_entropy_J_per_K_mol_atoms": null, "isochoric_heat_capacity_J_per_K_mol_atoms": null}, "measured": ["Measured on Nb2O5 (H, P2/m): highest zone-centre phonon 995 cm⁻¹ (298 K)."], "structure": {"cell": {"a": 6.089, "b": 5.152, "c": 5.763, "beta": 118.44}, "sites": [["Nb", "4c", 0.1908, 0, 0.7944], ["O", "2a", 0, 0.2421, 0], ["O", "4c", 0.0765, 0.6739, 0.8529], ["O", "4c", 0.1758, 0.0224, 0.4633]], "relaxed_in": "r²SCAN", "starting_structure": "a calculated one from the Materials Project"}, "ground_state": {"method": "r²SCAN", "program": "our DFT code", "energy_above_hull_meV_per_atom": 354, "magnetic_order": "none"}, "notes_on_the_results": {"notes": ["There are imaginary modes at 10 of the 12 wavevectors that were calculated. The lowest calculated mode is 149i cm⁻¹ at the zone-boundary point q = (1, 0, 0). It has 76% of its kinetic energy on O and 24% on Nb. O moves furthest. So the crystal would distort at 0 K, unless zero-point motion prevents it. Heat can make such a structure stable, which harmonic phonons can't show.", "The sums over the modes don't count as values, since they need every mode to be real. With every imaginary mode, which is 4.8% of all, taken as a real one of the same size, the sums over the zone give a mean frequency of 399 cm⁻¹, a zero-point energy of 74.1 meV per atom, and at 298 K an entropy of 18.5 and a heat capacity of 18.0 J/(K·mol of atoms).", "The remaining notes are on the crystal's structure and ground state.", "The crystal lies 354 meV per atom above another structure of this formula, a measured one (COD 1528678) in space group C2/c."]}, "run_times": {"this_property": ["Our DFT code, r²SCAN single point, 23 runs (7 atoms, 288 k-points): 8 to 16 s each on 4 vCPUs (AMD EPYC), summing to 4.6 min.", "Our DFT code, r²SCAN single point, 54 runs (14 atoms, 144 k-points): 6 to 13 s each on 16 vCPUs (AMD EPYC), summing to 8.3 min.", "Our DFT code, r²SCAN single point, 118 runs: from 7 s (14 atoms, 144 k-points) to 75 s (42 atoms, 48 k-points) on 16 vCPUs, summing to 49 min.", "Our DFT code, r²SCAN DFPT permittivity and Born charges with their ground state (7 atoms, 192 k-points, further k-points of its own for the field's response): 17 s on 4 vCPUs (Intel Xeon 6975P-C).", "phonopy, phonon spectrum and thermal properties from given force constants (7 atoms): 5 s on 4 vCPUs (AMD EPYC).", "phonopy, phonon density of states from given force constants (7 atoms): 3 s on 4 vCPUs (AMD EPYC).", "phonopy, phonon dispersion from given force constants (7 atoms): 2 s on 4 vCPUs (AMD EPYC).", "Together these used 16 vCPU-hours."]}}